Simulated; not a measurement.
{"formula": "TmCrB4", "space_group": "Pbam", "property": "electric field gradients and quadrupole couplings", "method": {"name": "r²SCAN", "program": "our DFT code", "known_error": "In our tests on 74 crystals, none a known magnet or with a U, 83 quadrupole couplings lay typically 10% from the measured ones, but small ones can be far off, and in four salts with nearly degenerate d orbitals Fe's Mössbauer splittings were mostly 1.6 to 3 times too large."}, "notes": ["The gradients are for atoms at rest. Vzz is the tensor's principal value of largest size. A coupling is the size of eQVzz/h, for the isotope's tabulated quadrupole moment Q (Stone, IAEA, INDC(NDS)-0833, 2021). A site's number counts its element's sites in the structure's order.", "The gradients are those of the magnetic state, whose order, uneven filling of the orbitals or slight distortion can give a site a gradient or an asymmetry that the structure's symmetry forbids. Where it makes a site's atoms differ, the largest is given. An NQR line leaves out the hyperfine field of that order, which would split it.", "In our tests on five metals of lanthanides with 4f in the core, each relaxed in both codes, our DFT code's and VASP's gradients at atoms other than the lanthanide and Pt differed by up to a quarter, and small ones and their asymmetries by more.", "Any hyperfine field from the 4f moments of Tm is left out.", "The remaining notes are on the crystal's structure and ground state.", "Tm is calculated as trivalent, with its 4f electrons held in the core, so their moment and levels are left out. Its PAW file is pslibrary's, regenerated with an added f projector that was set by agreement with VASP.", "r²SCAN can give a metal moments that are too large, or that the real one lacks, and can choose the wrong order."], "caution": "Some of these results are doubtful; see the notes after them.", "values": {"sites": {"Tm": {"Vzz_1e21_V_per_m2": null}, "Cr": {"Vzz_1e21_V_per_m2": 2.24, "asymmetry": 0.67, "isotope": "53Cr", "quadrupole_coupling_size_MHz": 8.12, "highest_NQR_line_MHz": 4.36}, "B1": {"Vzz_1e21_V_per_m2": -0.61, "asymmetry": 0.79, "Vzz_axis": "at 32° to its shortest bond (to B)", "isotope": "11B", "quadrupole_coupling_size_MHz": 0.594, "highest_NQR_line_MHz": 0.326}, "B2": {"Vzz_1e21_V_per_m2": 0.53, "asymmetry": 0.51, "Vzz_axis": "along c", "isotope": "11B", "quadrupole_coupling_size_MHz": 0.523, "highest_NQR_line_MHz": 0.273}, "B3": {"Vzz_1e21_V_per_m2": -0.64, "asymmetry": 0.85, "Vzz_axis": "at 40° to its shortest bond (to B)", "isotope": "11B", "quadrupole_coupling_size_MHz": 0.633, "highest_NQR_line_MHz": 0.352}, "B4": {"Vzz_1e21_V_per_m2": -0.48, "asymmetry": 0.4, "Vzz_axis": "towards a neighbouring B", "isotope": "11B", "quadrupole_coupling_size_MHz": 0.469, "highest_NQR_line_MHz": 0.241}}}, "structure": {"cell": {"a": 5.893, "b": 11.392, "c": 3.412}, "sites": [["Tm", "4g", 0.1246, 0.1511, 0], ["Cr", "4g", 0.1269, 0.4171, 0], ["B", "4h", 0.0247, 0.692, 0.5], ["B", "4h", 0.1138, 0.5471, 0.5], ["B", "4h", 0.1363, 0.968, 0.5], ["B", "4h", 0.216, 0.815, 0.5]], "relaxed_in": "r²SCAN", "starting_structure": "a calculated one from the Materials Project"}, "ground_state": {"method": "r²SCAN", "program": "our DFT code", "energy_above_hull_meV_per_atom": 0, "magnetic_order_without_4f_moments": "antiferromagnetic"}, "notes_on_the_results": {"notes": ["In 10²¹ V/m², Vzz comes out as −6.38 (asymmetry 0.57) at Tm. That isn't given as a value, since the 4f electrons are frozen as a round shell, which leaves out their own gradient.", "By Löwdin's projections, B1's p orbital along the axis of Vzz holds 0.88 electrons, and the two across it 0.85 each on average; B2's p orbital along the axis of Vzz holds 0.91 electrons, and the two across it 0.86 each on average; B3's p orbital along the axis of Vzz holds 0.88 electrons, and the two across it 0.85 each on average. These counts move charge from anions to cations, so they compare only between sites with like neighbours, and to about 0.03 electron. In our tests an imbalance of under 0.2 electron followed the gradient poorly.", "At Cr, a coarser mesh of k-points may change the gradient by up to a quarter, or by 0.04 × 10²¹ V/m² where it is small.", "Where the asymmetry is near 1, Vzz's sign and axis say little."]}, "run_times": {"this_property": ["Our DFT code, r²SCAN single point with electric field gradients, 2 runs (24 atoms, spin-polarised): 76 s (360 k-points) and 2.1 min (832 k-points) on 16 vCPUs (AMD EPYC).", "Our DFT code, r²SCAN single point (24 atoms, 360 k-points, spin-polarised): 92 s on 16 vCPUs (AMD EPYC).", "Together these used 78 vCPU-minutes."]}}